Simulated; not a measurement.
{"formula": "WCrNi14", "space_group": "P4/mmm", "property": "plasma frequency and Fermi velocity", "method": {"name": "r²SCAN", "program": "The DFT code and BoltzTraP2 26.3.1", "known_error": "In our tests on 28 metals, its plasma frequencies missed the measured ones by 13% in the median and were mostly too high, most of all in the magnets Fe and FeSn, at 1.7 and 2.6 times the measured."}, "notes": ["BoltzTraP2 interpolated the bands from 1869 irreducible k-points. The sums over the Fermi surface are at 300 K, without spin–orbit coupling. The plasma frequency is Drude's, unscreened. All electrons are taken to have one mean free path λ, which isn't calculated. Correlations that make electrons heavier are left out.", "These are the figures of the magnetic order that is given, and can change much with that order.", "The remaining notes are on the crystal's structure and ground state.", "r²SCAN puts the magnetic metals Cr, Fe and Co too low in energy beside many of their compounds, so one that has been made can seem unstable, most of all where that element is among its competing phases.", "r²SCAN can give a metal moments that are too large, or that the real one lacks, and can choose the wrong order."], "caution": "The crystal's structure or ground state is in some doubt; see the notes after the results.", "structure": {"cell": {"a": 4.991, "c": 7.014}, "sites": [["W", "1a", 0, 0, 0], ["Cr", "1c", 0.5, 0.5, 0], ["Ni", "1b", 0, 0, 0.5], ["Ni", "1d", 0.5, 0.5, 0.5], ["Ni", "2e", 0, 0.5, 0.5], ["Ni", "2f", 0, 0.5, 0], ["Ni", "8r", 0.25, 0.25, 0.2543]], "relaxed_in": "r²SCAN", "starting_structure": "a calculated one from the Alexandria database"}, "values": {"plasma_frequency_eV": 3.06, "rms_fermi_velocity_1e5_m_per_s": 1.83, "resistivity_times_mean_free_path_1e-16_ohm_m2": 12.8, "lowest_plasma_frequency_eV": 2.34, "highest_plasma_frequency_eV": 3.37, "resistivity_times_mean_free_path_along_best_axis_1e-16_ohm_m2": 11.1, "resistivity_times_mean_free_path_along_worst_axis_1e-16_ohm_m2": 18.2, "spin_polarisation_of_current_percent": 2}, "ground_state": {"method": "r²SCAN", "program": "dft", "energy_above_hull_meV_per_atom": 36, "magnetic_order": "ferrimagnetic", "kind_of_order_is_decided_in_this_method": false}, "notes_on_the_results": {"notes": ["The plasma frequency is 3.37 eV in the ab plane and 2.34 along c, with a root mean square of 3.06.", "The resistivity times λ is 11.1 × 10⁻¹⁶ Ω m² in the ab plane and 18.2 along c, with a harmonic mean of 12.8.", "The mean plasma frequency is 2.19 eV for the majority spin and 2.14 eV for the minority spin, which add in squares. In these sums the two spins have 0.09 and 1.07 states per eV and atom, with root-mean-square velocities of 4.65 and 1.34 × 10⁵ m/s. With one relaxation time, the current's spin polarisation is 2%, in favour of the majority spin.", "The remaining notes are on the crystal's structure and ground state.", "The magnetic order is undecided, since the lowest states are too close to rank with confidence."]}, "run_times": {"this_property": ["r²SCAN single point with band energies, 22 runs (16 atoms, 1,210 k-points, spin-polarised): from 37 s (bands at 126 k-points) to 3.1 min (bands at 267 k-points) on 16 vCPUs, summing to 31 min.", "BoltzTraP2, band interpolation and Boltzmann transport, 5 runs (16 atoms, 28 bands): from 6 s (54 irreducible k-points) to 39 s (1,869 irreducible k-points) on 4 vCPUs (AMD EPYC), summing to 71 s.", "Together these used 8.3 vCPU-hours."]}}